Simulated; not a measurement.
{"formula": "ScFe4Ge6", "space_group": "Fmm2", "property": "plasma frequency and Fermi velocity", "method": {"name": "r²SCAN", "program": "The DFT code and BoltzTraP2 26.3.1", "known_error": "In our tests on 28 metals, its plasma frequencies missed the measured ones by 13% in the median and were mostly too high, most of all in the magnets Fe and FeSn, at 1.7 and 2.6 times the measured."}, "notes": ["BoltzTraP2 interpolated the bands from 737 irreducible k-points. The sums over the Fermi surface are at 300 K, without spin–orbit coupling. The plasma frequency is Drude's, unscreened. All electrons are taken to have one mean free path λ, which isn't calculated. Correlations that make electrons heavier are left out.", "These are the figures of the magnetic order that is given, and can change much with that order.", "The remaining notes are on the crystal's structure and ground state.", "r²SCAN puts the magnetic metals Cr, Fe and Co too low in energy beside many of their compounds, so one that has been made can seem unstable, most of all where that element is among its competing phases.", "r²SCAN can give a metal moments that are too large, or that the real one lacks, and can choose the wrong order."], "caution": "Some of these results are doubtful; see the notes after them.", "values": {"plasma_frequency_eV": 0.65, "rms_fermi_velocity_1e5_m_per_s": 1.48, "resistivity_times_mean_free_path_1e-16_ohm_m2": 184, "lowest_plasma_frequency_eV": 0.4, "highest_plasma_frequency_eV": 0.9, "resistivity_times_mean_free_path_along_best_axis_1e-16_ohm_m2": 101, "resistivity_times_mean_free_path_along_worst_axis_1e-16_ohm_m2": 371}, "structure": {"cell": {"a": 8.651, "b": 8.685, "c": 8.725}, "sites": [["Sc", "4a", 0, 0, 0], ["Fe", "8c", 0, 0.1653, 0.3967], ["Fe", "8d", 0.1662, 0, 0.5632], ["Ge", "8b", 0.25, 0.25, 0.4809], ["Ge", "8c", 0, 0.1753, 0.6907], ["Ge", "8d", 0.1864, 0, 0.2787]], "relaxed_in": "r²SCAN", "starting_structure": "a calculated one from the Alexandria database"}, "ground_state": {"method": "r²SCAN", "program": "dft", "energy_above_hull_meV_per_atom": 141, "magnetic_order": "antiferromagnetic"}, "notes_on_the_results": {"notes": ["The plasma frequency is 0.90 eV along b, 0.55 along c and 0.40 along a, with a root mean square of 0.65. On their own k-mesh, these sums have 0.11 states per eV and atom at the Fermi level.", "The resistivity times λ is 101 × 10⁻¹⁶ Ω m² along b, 269 along c and 371 along a, with a harmonic mean of 184.", "In this method it has few carriers, whose number rests on a slight overlap of the bands, so these figures are only rough.", "The remaining notes are on the crystal's structure and ground state.", "The crystal's relaxation began in space group I-42m with 11 atoms in the primitive cell, and didn't keep that symmetry."]}, "run_times": {"this_property": ["r²SCAN single point with band energies, 8 runs (22 atoms, 256 k-points, spin-polarised): from 79 s (bands at 50 k-points) to 4.1 min (bands at 320 k-points) on 16 vCPUs (AMD EPYC), summing to 25 min.", "BoltzTraP2, band interpolation and Boltzmann transport, 4 runs (22 atoms, 14 bands): from 4 s (50 irreducible k-points) to 8 s (737 irreducible k-points) on 4 vCPUs (AMD EPYC), summing to 22 s.", "Together these used 6.7 vCPU-hours."]}}